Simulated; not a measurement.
{"formula": "Na2Pd3O4", "space_group": "Immm", "property": "phonon spectrum", "method": {"name": "harmonic phonons by finite displacements in r²SCAN", "program": "The DFT code for the forces and phonopy 4.13 for the interpolation, with our own scripts for the force constants and sums", "known_error": "In our tests of r²SCAN on insulators without moments, the highest optical frequency at Γ, without any longitudinal shift, was typically 1.3% from the measured one (91 crystals) and the entropy at 298 K 1.2% (62), with nine in ten within about 6 and 4%, but one soft polar mode was 30% too low."}, "notes": ["The force constants are from frozen waves at 12 distinct wavevectors, on a superlattice that is at least 12 Å across.", "The LO–TO splitting is from Born charges and ε∞ found by perturbation theory with r²SCAN.", "The optical frequencies at Γ are without the shift of the longitudinal modes.", "The sums over the modes are given whether or not the crystal survives to each temperature, and leave out anharmonicity and thermal expansion.", "An instability between the calculated wavevectors could be missed, as could a weak one to a uniform strain.", "The Debye temperature is that of a Debye spectrum with the same mean frequency, and can lie far from the usual one, which rests on the sound waves.", "The dispersion's lines are in the reciprocal axes of the conventional cell, and run from Γ up to the wave that doubles the primitive cell. At ζ = 0 the longitudinal modes have their shift for that direction.", "Wavevectors q are in the reciprocal axes of the conventional cell."], "caution": "The crystal's structure or ground state is in some doubt; see the notes after the results.", "values": {"has_imaginary_modes": false, "highest_frequency_cm-1": 607, "optical_frequencies_at_gamma_cm-1": [77, 92, 162, 165, 174, 181, 191, 192, 204, 220, 246, 250, 305, 330, 435, 454, 474, 478, 509, 541, 549, 555, 572, 575], "highest_longitudinal_frequency_at_gamma_cm-1": 607, "frequencies_at_zone_boundary_cm-1": {"q = (0, 0, 1)": [27, 50, 53, 62, 81, 153, 158, 165, 191, 193, 201, 202, 227, 263, 264, 301, 337, 442, 453, 478, 487, 508, 541, 549, 555, 574, 575], "q = (0, 1/2, 1/2)": [65, 77, 103, 104, 136, 142, 142, 149, 182, 189, 202, 204, 210, 231, 240, 347, 398, 408, 429, 460, 492, 500, 533, 537, 571, 578, 591], "q = (1/2, 0, 1/2)": [102, 145, 153, 182, 187, 190, 192, 192, 196, 203, 209, 241, 250, 286, 289, 359, 359, 408, 414, 463, 480, 499, 505, 517, 546, 568, 577], "q = (1/2, 1/2, 0)": [134, 147, 155, 181, 182, 189, 191, 192, 195, 202, 219, 259, 264, 265, 270, 317, 350, 414, 448, 474, 508, 509, 512, 524, 532, 533, 554]}, "dispersion_cm-1": {"(ζ, 0, 0)": {"ζ = 0": [0, 0, 0, 77, 92, 162, 171, 174, 181, 192, 195, 204, 220, 246, 250, 305, 330, 435, 454, 474, 478, 509, 549, 555, 572, 575, 607], "ζ = 1/2": [101, 145, 153, 182, 187, 190, 192, 192, 196, 202, 209, 242, 249, 286, 290, 359, 359, 408, 414, 463, 480, 499, 505, 517, 546, 568, 577], "ζ = 1": [27, 50, 53, 62, 81, 153, 158, 165, 191, 193, 201, 202, 227, 263, 264, 301, 337, 442, 453, 478, 487, 508, 541, 549, 555, 574, 575]}, "(0, ζ, 0)": {"ζ = 0": [0, 0, 0, 77, 92, 165, 171, 174, 181, 191, 192, 204, 220, 249, 250, 305, 333, 435, 454, 474, 478, 509, 541, 549, 572, 575, 597], "ζ = 1/2": [59, 77, 104, 111, 133, 141, 142, 149, 182, 189, 203, 204, 210, 230, 240, 347, 397, 409, 429, 460, 492, 500, 533, 537, 572, 576, 592], "ζ = 1": [27, 50, 53, 62, 81, 153, 158, 165, 191, 193, 201, 202, 227, 263, 264, 301, 337, 442, 453, 478, 487, 508, 541, 549, 555, 574, 575]}, "(0, 0, ζ)": {"ζ = 0": [0, 0, 0, 77, 92, 162, 165, 174, 184, 191, 192, 204, 246, 250, 267, 305, 330, 435, 454, 478, 494, 509, 541, 549, 555, 572, 576], "ζ = 1/2": [15, 27, 53, 70, 78, 165, 165, 168, 176, 191, 193, 218, 227, 260, 265, 303, 334, 438, 454, 478, 491, 509, 541, 549, 555, 573, 575], "ζ = 1": [27, 50, 53, 62, 81, 153, 158, 165, 191, 193, 201, 202, 227, 263, 264, 301, 337, 442, 453, 478, 487, 508, 541, 549, 555, 574, 575]}}, "density_of_states": {"bin_width_cm-1": 40, "percent_of_modes": [0, 3, 5, 11, 17, 13, 7, 1, 5, 3, 4, 6, 7, 11, 7, 0]}, "mean_frequency_cm-1": 314, "mean_frequency_by_element_cm-1": {"Na": 209, "Pd": 198, "O": 452}, "debye_temperature_of_the_mean_frequency_K": 602, "widest_gap_cm-1": 11, "branch_groups": [{"branches": 15, "range_cm-1": [0, 290], "kinetic_energy_percent": {"Pd": 53, "Na": 39}}, {"branches": 12, "range_cm-1": [301, 607], "kinetic_energy_percent": {"O": 91}}], "zero_point_energy_meV_per_atom": 58.3, "vibrational_free_energy_meV_per_atom": {"50 K": 58, "100 K": 57, "200 K": 47, "298 K": 29, "600 K": -64, "1000 K": -244}, "vibrational_entropy_J_per_K_mol_atoms": {"50 K": 1.2, "100 K": 5.1, "200 K": 13.9, "298 K": 21.3, "600 K": 36.8, "1000 K": 49.0}, "isochoric_heat_capacity_J_per_K_mol_atoms": {"50 K": 2.9, "100 K": 8.9, "200 K": 16.5, "298 K": 20.2, "600 K": 23.5, "1000 K": 24.4}, "isochoric_specific_heat_at_298_K_J_per_g_K": 0.423, "mean_on_site_force_constant_N_per_m": {"Na": 62, "Pd": 328, "O": 207}, "rms_displacement_along_one_axis_at_298_K_Å": {"Na": 0.102, "Pd": 0.069, "O": 0.083}, "rms_displacement_along_one_axis_at_0_K_Å": {"Na": 0.061, "Pd": 0.033, "O": 0.053}, "rms_displacement_by_axis_at_298_K_Å": {"Na": {"a": 0.092, "b": 0.102, "c": 0.11}, "Pd": {"a": 0.063, "b": 0.063, "c": 0.08}, "O": {"a": 0.074, "b": 0.073, "c": 0.1}}}, "structure": {"cell": {"a": 3.056, "b": 5.467, "c": 13.136}, "sites": [["Na", "4i", 0, 0, 0.2018], ["Pd", "2b", 0, 0.5, 0.5], ["Pd", "4j", 0.5, 0, 0.3932], ["O", "8l", 0, 0.2464, 0.3842]], "relaxed_in": "r²SCAN", "starting_structure": "a calculated one from the Materials Project"}, "ground_state": {"method": "r²SCAN", "program": "dft", "energy_above_hull_meV_per_atom": 0, "magnetic_order": "none"}, "notes_on_the_results": {"notes": ["The zone's boundary is listed only where a wave doubles the cell. The softest mode there has 80% of its kinetic energy on Pd and 15% on O, and moves the atoms mostly along b.", "The remaining notes are on the crystal's structure and ground state.", "In our tests on compounds of Rh, Ir, Pd, Pt or Au with oxygen or a halogen, so narrow a gap in r²SCAN was typically 45 to 65% narrower than HSE06's, which may itself be too wide."]}, "run_times": {"this_property": ["r²SCAN single point (9 atoms, 512 k-points): 15 s on 4 vCPUs (AMD EPYC).", "r²SCAN single point, 90 runs: from 11 s (9 atoms, 512 k-points) to 79 s (36 atoms, 128 k-points) on 16 vCPUs (AMD EPYC), summing to 63 min.", "r²SCAN DFPT permittivity and Born charges with their ground state (9 atoms, 432 k-points, further k-points of its own for the field's response): 51 s on 16 vCPUs (AMD EPYC).", "phonopy, phonon spectrum and thermal properties from given force constants (9 atoms): 5 s on 4 vCPUs (AMD EPYC).", "phonopy, phonon density of states from given force constants (9 atoms): 3 s on 4 vCPUs (AMD EPYC).", "phonopy, phonon dispersion from given force constants (9 atoms): 2 s on 4 vCPUs (AMD EPYC).", "Together these used 17 vCPU-hours."]}}